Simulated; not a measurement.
{"formula": "HgIn2TeS3", "space_group": "P1", "property": "refractive index and optical absorption", "method": {"name": "r²SCAN+rVV10 by independent particles, moved to HSE06's gap, without excitons, local fields, phonons or spin–orbit coupling", "program": "dft", "known_error": "In our tests on 54 crystals with direct gaps over 1.2 eV, it missed the refractive index measured below the gap by 3% on average, while Abbe numbers were about a quarter too high, and absorption near the edge was often only half the measured."}, "notes": ["If p, d or f levels of Hg and Te form a band edge, spin–orbit coupling mixes them, which can shrink the spread between polarisations.", "The onsets share the error of HSE06's gap. In our tests on 150 semiconductors to which it gave 1 to 4 eV, HSE06 missed the measured gap by 0.3 eV on average, and was up to about 1 eV too narrow in ionic ones.", "The remaining notes are on the crystal's structure and ground state.", "Without spin–orbit coupling, a narrow gap in r²SCAN+rVV10 of a compound of Sb, Te, Hg or Tl can be too wide as well as too narrow."], "caution": "Some of these results are doubtful; see the notes after them.", "values": {"refractive_index_at_long_wavelengths": 2.64, "electronic_permittivity": 6.96, "refractive_index_at_589_nm": 3.0, "refractive_index_at_589_nm_by_polarisation": {"at 40° from a": 2.93, "at 55° from c": 3.0, "at 45° from c": 3.06}, "birefringence_at_long_wavelengths": 0.093, "birefringence_at_589_nm": 0.134, "abbe_number": null, "onset_of_direct_absorption_at_1_per_μm_eV": 1.78, "onset_above_band_gap_eV": 0.12, "onset_of_direct_absorption_at_10_per_μm_eV": 2.8, "direct_absorption_at_589_nm_per_μm": 3.8, "efficiency_of_an_ideal_solar_cell_0.5_μm_thick_by_direct_absorption_percent": 25.6}, "structure": {"cell": {"a": 5.813, "b": 5.887, "c": 6.91, "alpha": 112.84, "beta": 112.84, "gamma": 91.95}, "sites": [["Hg", "1a", 0, 0, 0], ["In", "1a", 0.4971, 0.4918, 0.996], ["In", "1a", 0.754, 0.2675, 0.5102], ["Te", "1a", 0.3538, 0.8519, 0.3048], ["S", "1a", 0.1239, 0.1266, 0.7328], ["S", "1a", 0.6029, 0.6217, 0.7345], ["S", "1a", 0.8724, 0.3886, 0.2506]], "relaxed_in": "r²SCAN+rVV10", "starting_structure": "a calculated one from the Open Quantum Materials Database"}, "ground_state": {"method": "r²SCAN+rVV10", "program": "dft", "energy_above_hull_meV_per_atom": 67, "magnetic_order": "none"}, "notes_on_the_results": {"notes": ["Every transition is moved up by 0.48 eV, which makes the least direct gap 1.67 eV, as in HSE06. That is also its band gap.", "The transition across r²SCAN+rVV10's least direct gap, at Γ, is allowed: its Kane energy 2|p|²/m is 2.68 eV, as a mean over polarisations.", "Some polarisation reaches 1 per μm at 1.68 eV, and at 2.05 eV all of them do, a spread of 0.37 eV. The first polarisation lies at 30° from c and the last at 66° from c, 86° apart.", "Up to 9 eV, the mean ε₂, smoothed by 0.1 eV, has peaks of 7.0 at 4.3 eV and 8.6 at 6.0 eV.", "Light of 589 nm lies above the direct gap, so the index there is the real part of a complex one, which we haven't tested and which can change fast with the wavelength. The mean index rises by 0.1206 from 656 to 486 nm, for an Abbe number of 16.5, which doesn't count, since the crystal absorbs at or near those wavelengths.", "Sunlight (AM1.5G) offers 23.5 mA/cm² above the band gap of 1.67 eV, of which a film 500 nm thick on a mirror, with no reflection at its front, absorbs 20.4. With only the radiative loss of a perfect absorber with that gap, a film's efficiency would be 25.6%.", "Spin–orbit coupling, which is left out, narrows the least direct gap by 0.06 eV, and may move the onsets by as much."]}, "run_times": {"this_property": ["HSE06 single point with band energies (7 atoms, 100 k-points, bands at 5 k-points): 60 s on 16 vCPUs (Intel Xeon).", "r²SCAN+rVV10 single point with independent-particle optics (7 atoms, 100 k-points, 76 bands, k·p interpolation between the k-points): 81 s on 4 vCPUs (Intel Xeon).", "r²SCAN+rVV10 single point with independent-particle optics (7 atoms, 100 k-points, 1 k-point for the optics, 12 empty bands): 61 s on 4 vCPUs (Intel Xeon).", "Together these used 25 vCPU-minutes."]}}